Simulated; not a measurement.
{"series": "The cleavage of MnP-type NiGe", "what_changes": "the plane", "about": "These values are gathered from the members' own records, and the series may have further members that aren't given here. A pair of members is compared in the methods that have both. The methods disagree on it if two put it in opposite orders, each by more than any stated margin, and it's otherwise too close to tell if one is within that margin. Signs are counted likewise. A percentage is null where the mean size is within the margin. Agreement between methods doesn't show that they're right.", "quantities": [{"quantity": "the lowest relaxed work of separation, in J/m²", "methods_and_checks": ["The work of separation is the energy to part the crystal at a cut, per unit area, and so is the sum of the two new faces' energies. The rigid one moves the two sides apart with no atom relaxed, and the traction is its slope with the opening. r²SCAN relaxed a member in VASP 6.6.1 (a patched build), and any other functional is a single point on its structures, strained to its own lattice but for HSE06 and r²SCAN+rVV10. The main method missed its check against published measurements, most of them taken from abstracts or at second hand: Griffith's toughness was off by 64% (1.3 MPa√m) at the median of 12 measured planes of metallic crystals, and too low in 9, as plastic flow adds to the real one, and the order was right in 60% of the pairs whose measurements differ by over 30%. The plane of lowest toughness was one that is seen to cleave most readily in 36 of 47 crystals."], "members": [{"member": "(0 0 1)", "r2SCAN": 2.95, "PBEsol": 3.2, "RPBE": 2.2, "r2SCAN+rVV10": 3.53}, {"member": "(1 0 0)", "r2SCAN": 3.44, "PBEsol": 3.6, "RPBE": 2.53, "r2SCAN+rVV10": 4.01}, {"member": "(1 0 1)", "r2SCAN": 2.91, "PBEsol": 3.1, "RPBE": 2.16, "r2SCAN+rVV10": 3.48}], "agreement": {"margin": 0.03, "all methods": {"on_each_member's_sign": {"agree": 3, "disagree": 0}, "on_each_pair's_order": {"agree": 3, "disagree": 0}}, "PBEsol against r2SCAN": {"on_each_member's_sign": {"agree": 3, "disagree": 0}, "on_each_pair's_order": {"agree": 3, "disagree": 0}, "mean_difference": 0.2, "mean_absolute_difference_as_percent_of_the_mean_size": 6.5, "mean_absolute_difference_in_changes_between_members_as_percent_of_their_mean_size": 17.0}, "RPBE against r2SCAN": {"on_each_member's_sign": {"agree": 3, "disagree": 0}, "on_each_pair's_order": {"agree": 3, "disagree": 0}, "mean_difference": -0.803, "mean_absolute_difference_as_percent_of_the_mean_size": 25.9, "mean_absolute_difference_in_changes_between_members_as_percent_of_their_mean_size": 30.2}, "r2SCAN+rVV10 against r2SCAN": {"on_each_member's_sign": {"agree": 3, "disagree": 0}, "on_each_pair's_order": {"agree": 3, "disagree": 0}, "mean_difference": 0.573, "mean_absolute_difference_as_percent_of_the_mean_size": 18.5, "mean_absolute_difference_in_changes_between_members_as_percent_of_their_mean_size": 1.9}}}, {"quantity": "the rigid work of separation, in J/m²", "methods_and_checks": ["The work of separation is the energy to part the crystal at a cut, per unit area, and so is the sum of the two new faces' energies. The rigid one moves the two sides apart with no atom relaxed, and the traction is its slope with the opening. r²SCAN relaxed a member in VASP 6.6.1 (a patched build), and any other functional is a single point on its structures, strained to its own lattice but for HSE06 and r²SCAN+rVV10. The main method missed its check against published measurements, most of them taken from abstracts or at second hand: Griffith's toughness was off by 64% (1.3 MPa√m) at the median of 12 measured planes of metallic crystals, and too low in 9, as plastic flow adds to the real one, and the order was right in 60% of the pairs whose measurements differ by over 30%. The plane of lowest toughness was one that is seen to cleave most readily in 36 of 47 crystals."], "members": [{"member": "(0 0 1)", "r2SCAN": 3.38, "PBEsol": 3.53, "RPBE": 2.55, "r2SCAN+rVV10": 3.95}, {"member": "(1 0 0)", "r2SCAN": 4.11, "PBEsol": 4.25, "RPBE": 3.12, "r2SCAN+rVV10": 4.69}, {"member": "(1 0 1)", "r2SCAN": 3.18, "PBEsol": 3.36, "RPBE": 2.4, "r2SCAN+rVV10": 3.75}], "agreement": {"margin": 0.03, "all methods": {"on_each_member's_sign": {"agree": 3, "disagree": 0}, "on_each_pair's_order": {"agree": 3, "disagree": 0}}, "PBEsol against r2SCAN": {"on_each_member's_sign": {"agree": 3, "disagree": 0}, "on_each_pair's_order": {"agree": 3, "disagree": 0}, "mean_difference": 0.157, "mean_absolute_difference_as_percent_of_the_mean_size": 4.4, "mean_absolute_difference_in_changes_between_members_as_percent_of_their_mean_size": 4.3}, "RPBE against r2SCAN": {"on_each_member's_sign": {"agree": 3, "disagree": 0}, "on_each_pair's_order": {"agree": 3, "disagree": 0}, "mean_difference": -0.867, "mean_absolute_difference_as_percent_of_the_mean_size": 24.4, "mean_absolute_difference_in_changes_between_members_as_percent_of_their_mean_size": 22.6}, "r2SCAN+rVV10 against r2SCAN": {"on_each_member's_sign": {"agree": 3, "disagree": 0}, "on_each_pair's_order": {"agree": 3, "disagree": 0}, "mean_difference": 0.573, "mean_absolute_difference_as_percent_of_the_mean_size": 16.1, "mean_absolute_difference_in_changes_between_members_as_percent_of_their_mean_size": 1.1}}}, {"quantity": "the peak of the rigid traction, in GPa", "methods_and_checks": ["The work of separation is the energy to part the crystal at a cut, per unit area, and so is the sum of the two new faces' energies. The rigid one moves the two sides apart with no atom relaxed, and the traction is its slope with the opening. r²SCAN relaxed a member in VASP 6.6.1 (a patched build), and any other functional is a single point on its structures, strained to its own lattice but for HSE06 and r²SCAN+rVV10. The main method missed its check against published measurements, most of them taken from abstracts or at second hand: Griffith's toughness was off by 64% (1.3 MPa√m) at the median of 12 measured planes of metallic crystals, and too low in 9, as plastic flow adds to the real one, and the order was right in 60% of the pairs whose measurements differ by over 30%. The plane of lowest toughness was one that is seen to cleave most readily in 36 of 47 crystals."], "members": [{"member": "(0 0 1)", "r2SCAN": 22.9, "PBEsol": 22.7, "RPBE": 18.4, "r2SCAN+rVV10": 24.4}, {"member": "(1 0 0)", "r2SCAN": 28.6, "PBEsol": 29.1, "RPBE": 23.1, "r2SCAN+rVV10": 30.2}, {"member": "(1 0 1)", "r2SCAN": 24.2, "PBEsol": 24.7, "RPBE": 19.3, "r2SCAN+rVV10": 25.8}], "agreement": {"margin": 0.3, "all methods": {"on_each_member's_sign": {"agree": 3, "disagree": 0}, "on_each_pair's_order": {"agree": 3, "disagree": 0}}, "PBEsol against r2SCAN": {"on_each_member's_sign": {"agree": 3, "disagree": 0}, "on_each_pair's_order": {"agree": 3, "disagree": 0}, "mean_difference": 0.267, "mean_absolute_difference_as_percent_of_the_mean_size": 1.6, "mean_absolute_difference_in_changes_between_members_as_percent_of_their_mean_size": 12.3}, "RPBE against r2SCAN": {"on_each_member's_sign": {"agree": 3, "disagree": 0}, "on_each_pair's_order": {"agree": 3, "disagree": 0}, "mean_difference": -4.97, "mean_absolute_difference_as_percent_of_the_mean_size": 19.7, "mean_absolute_difference_in_changes_between_members_as_percent_of_their_mean_size": 17.5}, "r2SCAN+rVV10 against r2SCAN": {"on_each_member's_sign": {"agree": 3, "disagree": 0}, "on_each_pair's_order": {"agree": 3, "disagree": 0}, "mean_difference": 1.57, "mean_absolute_difference_as_percent_of_the_mean_size": 6.2, "mean_absolute_difference_in_changes_between_members_as_percent_of_their_mean_size": 1.8}}}, {"quantity": "Griffith's toughness at its least, in MPa√m", "methods_and_checks": ["The work of separation is the energy to part the crystal at a cut, per unit area, and so is the sum of the two new faces' energies. The rigid one moves the two sides apart with no atom relaxed, and the traction is its slope with the opening. r²SCAN relaxed a member in VASP 6.6.1 (a patched build), and any other functional is a single point on its structures, strained to its own lattice but for HSE06 and r²SCAN+rVV10. The main method missed its check against published measurements, most of them taken from abstracts or at second hand: Griffith's toughness was off by 64% (1.3 MPa√m) at the median of 12 measured planes of metallic crystals, and too low in 9, as plastic flow adds to the real one, and the order was right in 60% of the pairs whose measurements differ by over 30%. The plane of lowest toughness was one that is seen to cleave most readily in 36 of 47 crystals."], "members": [{"member": "(0 0 1)", "r2SCAN": 0.72}, {"member": "(1 0 0)", "r2SCAN": 0.84}, {"member": "(1 0 1)", "r2SCAN": 0.79}]}]}